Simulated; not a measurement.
{"formula": "C2H6BiN9OS", "space_group": "P-1", "property": "band gap under pressure", "method": {"name": "r²SCAN+rVV10, from cells of slightly less and more volume with the shape and atoms relaxed, at 0 K", "program": "dft", "known_error": "In our tests of r²SCAN on nine mostly stiff crystals without moments, the gap's dE/d ln V was on average 1.0 eV from the measured one and its dE/dP 7 meV per GPa, though a soft crystal's error per GPa can be many times that."}, "notes": ["Its molecules, chains or layers are only weakly bound to one another, so the modulus, and any slope per GPa, is rough.", "The slopes leave out spin–orbit coupling, which can change them.", "The remaining notes are on the crystal's structure and ground state.", "r²SCAN makes azides too stable beside N₂. So an azide can seem stable though the real one would release energy by giving off N₂.", "Without spin–orbit coupling, the gap in r²SCAN+rVV10 of a compound of Pb, Bi or Po can be far wider than the real one, as it is in PbTe and Bi₂Te₃.", "With spin–orbit coupling a gap in r²SCAN+rVV10 is usually too narrow, so it needn't be nearer the real one than the gap without."], "caution": "Some of these results are doubtful; see the notes after them.", "structure": {"cell": {"a": 6.309, "b": 6.876, "c": 11.391, "alpha": 98.26, "beta": 103.97, "gamma": 104.64}, "sites": [["Bi", "2i", 0.2221, 0.3259, 0.0457], ["C", "2i", 0.121, 0.1533, 0.4055], ["C", "2i", 0.4193, 0.7381, 0.5595], ["O", "2i", 0.3105, 0.3697, 0.2657], ["N", "2i", -0.0083, 0.6207, 0.3226], ["N", "2i", 0.0064, 0.5943, 0.2239], ["N", "2i", 0.0224, 0.5657, 0.1195], ["N", "2i", 0.1272, 0.9336, 0.9242], ["N", "2i", 0.2715, 0.8722, 0.8948], ["N", "2i", 0.4087, 0.812, 0.8633], ["N", "2i", 0.411, 0.1652, 0.6944], ["N", "2i", 0.4394, 0.2595, 0.7911], ["N", "2i", 0.4705, 0.3597, 0.8932], ["H", "2i", 0.0489, 0.8851, 0.6596], ["H", "2i", 0.1323, 0.0258, 0.451], ["H", "2i", 0.1601, 0.2954, 0.4737], ["H", "2i", 0.2857, 0.6721, 0.6002], ["H", "2i", 0.3889, 0.8715, 0.5258], ["H", "2i", 0.4295, 0.6266, 0.4846], ["S", "2i", 0.3197, 0.176, 0.3169]], "relaxed_in": "r²SCAN+rVV10", "starting_structure": "a measured one from the Crystallography Open Database"}, "values": {"gap_slope_with_pressure_meV_per_GPa": -16.9, "gap_slope_with_log_volume_eV": 0.4, "least_direct_gap_slope_with_log_volume_eV": -0.36, "hydrostatic_bulk_modulus_GPa": 23.6}, "ground_state": {"method": "r²SCAN+rVV10", "program": "dft", "energy_above_hull_meV_per_atom": 437, "band_gap_eV": 3.09, "band_gap_with_spin_orbit_eV": 2.53, "magnetic_order": "none"}, "notes_on_the_results": {"notes": ["With 2% less and more volume (steps of 0.02 in ln V), and the shape and atoms relaxed, the pressure changes by +0.51 and −0.43 GPa, which is a bulk modulus of 23.6 GPa. Each 1% of volume changes a by 0.26%, b by 0.29% and c by 0.35%, and the angles too.", "The r²SCAN+rVV10 gap changes by −10 meV when squeezed and by +6 meV when stretched, so dE/d ln V is 0.40 eV and dE/dP is −16.9 meV per GPa.", "The least direct gap changes by +6 meV when squeezed and by −9 meV when stretched, so its dE/d ln V is −0.36 eV and its dE/dP is 15.2 meV per GPa.", "A slope of under 1 eV in the volume is within the method's error, so even its sign is unsure."]}, "run_times": {"this_property": ["r²SCAN+rVV10 relaxation in a fixed cell, 11 runs (40 atoms, 90 k-points): from 45 s (6 steps) to 2.0 min (10 steps) on 16 vCPUs, summing to 14 min.", "r²SCAN+rVV10 single point with band energies, 3 runs (40 atoms, 24 k-points): from 13 s (bands at 52 k-points) to 20 s (bands at 62 k-points) on 16 vCPUs (AMD EPYC), summing to 46 s.", "Together these used 3.8 vCPU-hours."]}}